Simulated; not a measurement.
{"formula": "W2Te3Se", "space_group": "P-6m2", "property": "electric field gradients and quadrupole couplings", "method": {"name": "r²SCAN+rVV10", "program": "dft", "known_error": "In our tests on 74 crystals, 83 quadrupole couplings of various elements lay typically 10% from the measured ones, and within 25% four times in five, though small ones can be far off."}, "notes": ["The gradients are for atoms at rest. Vzz is the tensor's principal value of largest size. A site's number counts its element's sites in the structure's order.", "Spin–orbit coupling is left out, which can move the gradients at and beside W and Te. In our tests it moved some heavy elements' by next to nothing, and Bi's in Bi₂Se₃ by over half.", "We haven't compared a gradient at W1, W2 and W3 with measurement, so the known error doesn't cover it.", "The remaining notes are on the crystal's structure and ground state.", "The ground state's two gaps alone don't show whether spin–orbit coupling has inverted the bands.", "With spin–orbit coupling a gap in r²SCAN+rVV10 is usually too narrow, unless the bands are inverted, so it needn't be nearer the real one than the gap without."], "caution": "The crystal's structure or ground state is in some doubt; see the notes after the results.", "structure": {"cell": {"a": 3.473, "c": 27.937}, "sites": [["W", "1a", 0, 0, 0], ["W", "1b", 0, 0, 0.5], ["W", "2h", "1/3", "2/3", 0.2433], ["Te", "2g", 0, 0, 0.1779], ["Te", "2g", 0, 0, 0.3086], ["Te", "2h", "1/3", "2/3", 0.4347], ["Se", "2h", "1/3", "2/3", 0.0576]], "relaxed_in": "r²SCAN+rVV10", "starting_structure": "a calculated one from the Alexandria database"}, "values": {"sites": {"W1": {"Vzz_1e21_V_per_m2": -21.3, "asymmetry": 0.0}, "W2": {"Vzz_1e21_V_per_m2": -17.2, "asymmetry": 0.0}, "W3": {"Vzz_1e21_V_per_m2": -17.2, "asymmetry": 0.0}, "Te1": {"Vzz_1e21_V_per_m2": -16.2, "asymmetry": 0.0}, "Te2": {"Vzz_1e21_V_per_m2": -15.9, "asymmetry": 0.0}, "Te3": {"Vzz_1e21_V_per_m2": -15.9, "asymmetry": 0.0}, "Se": {"Vzz_1e21_V_per_m2": -11.0, "asymmetry": 0.0, "Vzz_axis": "along c"}}}, "ground_state": {"method": "r²SCAN+rVV10", "program": "dft", "energy_above_hull_meV_per_atom": 49, "magnetic_order": "none"}, "notes_on_the_results": {"notes": ["By Löwdin's projections, Se's p orbital along the axis of Vzz holds 1.53 electrons, and the two across it 1.39 each on average. These counts move charge from anions to cations, so they compare only between sites with like neighbours, and to about 0.03 electron. In our tests an imbalance of under 0.2 electron followed the gradient poorly.", "The remaining notes are on the crystal's structure and ground state.", "Another structure of this formula, one from OQMD in space group Pm, lies 32 meV per atom below the crystal.", "In r²SCAN+rVV10, a gap as narrow as this crystal's is often half the real one, or less."]}, "run_times": {"this_property": ["r²SCAN+rVV10 single point with electric field gradients (12 atoms, 242 k-points): 34 s on 4 vCPUs (AMD EPYC).", "r²SCAN+rVV10 single point (12 atoms, 242 k-points): 45 s on 4 vCPUs (AMD EPYC).", "Together these used 5.3 vCPU-minutes."]}}